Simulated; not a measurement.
{"material": "amorphous SiO₂/largely crystalline HfO₂ with an oxide layer of 50% Ba and 50% Mg, at 10.9×10¹⁴ cations/cm²", "family": "thinner and thicker dipole layers between amorphous silica and largely crystalline hafnia", "design": {"dopant": "Ba", "codopant": "Mg", "share": 50, "cations": 12}, "added_cations_1e14_per_cm2": {"Ba": 5.44, "Mg": 5.44}, "method": "Learned potentials made this structure. NEP89 quenched the two films, and PET-MAD relaxed them, and then, with every mass set to 25 u, melted the middle of the stack at 5000 K, held it at 3200 K for 4.5 ps, cooled it to 1400 K in 9 ps and then to 100 K, and relaxed it. r²SCAN at 500 eV (PAW, Γ point, dipole correction) then relaxed it for up to 12 steps, towards 0.12 eV/Å. Atoms tagged 0 stayed where the potentials put them, and those tagged 2 moved as one body. The undoped stacks' and crystalline oxides' values were calculated beforehand in the DFT code, with the same PAW files. A threshold shift is the vacuum step of a blank, which is the same stack with a layer of HfO₂, less this stack's. The blank's layer has as many cations as this one. What HSE06 adds to the blank is taken from a blank with eight. No cell was tested for whether bonds still join the silica to the hafnia.", "check_against_measurements": "At this dose the method failed its check. With La, Al and Y, mean shifts from the blank were 0.37 V off, where predicting no shift gives 0.29, though the three came out in the measured order. From the stack with no layer, which wasn't the check's zero, they were 0.20 V off. The measured values were interpolated or scaled from other doses, and the other elements and quantities are unchecked at this one. No measured shift was compared for Ba. Measured with Mg alone, in other stacks: −0.2 V (Ritzenthaler et al., ICICDT 2015) and −0.5 V (Sato et al., VLSI Symposium 2008), both at unknown doses.", "limits": "There is no silicon channel, gate metal or fixed charge, and the layer was put at the interface by hand. The potentials have no explicit long-range electrostatics. PET-MAD's energies favour large dipoles more than r²SCAN's do, so it probably exaggerates differences between layers. The slab's free faces can set its gap. The melt's height is fixed by an assumed volume for each oxide, which the added thickness mostly repeats.", "note": "This is one small glass. Its step scatters from glass to glass by 0.6 to 1.2 V, depending on the layer, so only the mean of many is a prediction. A state's shares are as the DFT code divides it among the atoms, and another division would give other shares.", "zero_of_the_shifts": "The blank only adds HfO₂ to HfO₂, which should shift nothing, yet its vacuum step lies 0.41 ± 0.05 V from that of the stack with no layer, for an unknown cause. So the zero of these shifts is unsure by about that much, and those from the blank were mostly more negative than the measured ones.", "threshold_shift_of_all_cells_V": {"mean": -1.386, "standard_error": 0.094, "cells": 127, "mean_from_the_stack_with_no_layer": -0.976}, "r2SCAN": {"vacuum_step_hafnia_less_silica_eV": 0.275, "slab_gap_eV": 3.441, "highest_filled_state_shares": {"Si": 0.0, "O": 0.95, "Hf": 0.03, "Ba": 0.01, "Mg": 0.01}, "lowest_empty_state_shares": {"Si": 0.17, "O": 0.65, "Hf": 0.01, "Ba": 0.1, "Mg": 0.07}, "threshold_shift_V": -2.029, "largest_force_left_eV_per_angstrom": 0.083, "dopants": {"Ba": {"effective_coordination_number": 4.74, "oxygen_bond_angstrom": 2.699, "share_of_its_oxygens_on_Si": 0.5, "share_of_its_oxygens_on_Hf": 0.64}, "Mg": {"effective_coordination_number": 4.15, "oxygen_bond_angstrom": 1.986, "share_of_its_oxygens_on_Si": 0.23, "share_of_its_oxygens_on_Hf": 0.82}}, "Si_O_Si_bridges": 42, "oxygens_on_one_Si": 12, "O_O_bonds": 0}, "structure_from_the_learned_potentials": {"cell_angstrom": [10.5, 10.5, 30.0], "elements": "Si O O O O O O O O O Si O Si O O Si Si Si O O O O Si O O O O O Si O O Si O O O Si Si O O O O O O O O Si O Si O O Si Si Si O Si Si Si Si O O Si O O Si O O O Si O O Si O O O Hf Hf Hf O O Hf Hf O O O O Hf O O O Hf O O Hf O O O Hf O O Hf Hf Hf O Hf O O O O Hf O Hf O O O Hf Hf O O O O Hf O Hf O Hf O O O O Hf O O O O O O O Hf O O O O Hf Hf Ba Mg Ba Ba O Ba O Ba O Mg O Mg O O O O O Mg O Mg Ba O Mg O", "tags": "101111111000101100001001001001001111110001001000101111111000110011000111211211111111222211121212121221211221222221112122212122121222112111211222111111111111111111111111", "positions_angstrom": [[5.643, 2.87, 11.804], [1.604, 3.578, 8.53], [8.804, 1.834, 9.453], [9.552, 4.832, 15.109], [5.459, 2.598, 13.354], [8.613, 9.728, 9.737], [9.893, 2.643, 11.643], [5.082, 4.382, 11.537], [5.229, 8.93, 10.546], [5.848, 6.997, 8.892], [1.526, 3.075, 6.996], [8.261, 9.441, 5.265], [8.574, 2.85, 10.672], [1.726, 1.472, 6.931], [6.782, 6.606, 11.349], [8.254, 5.919, 10.907], [8.939, 3.014, 5.911], [4.393, 4.19, 6.938], [9.164, 0.213, 7.388], [5.529, 4.785, 5.88], [4.704, 1.94, 10.887], [5.599, 0.946, 6.094], [9.341, 0.075, 5.771], [0.501, 8.29, 9.882], [7.541, 5.536, 7.45], [2.897, 3.779, 6.333], [3.589, 0.245, 12.586], [0.413, 10.182, 5.509], [8.28, 0.438, 8.709], [8.846, 7.073, 16.287], [4.138, 5.215, 8.171], [7.196, 8.347, 5.898], [9.128, 5.952, 12.219], [9.551, 5.042, 17.821], [3.139, 8.154, 9.276], [0.592, 1.499, 11.75], [1.618, 8.07, 8.706], [9.146, 7.723, 19.12], [1.435, 9.415, 7.749], [3.192, 10.084, 5.861], [8.231, 4.339, 5.208], [8.313, 4.402, 10.281], [5.116, 2.912, 7.634], [6.744, 0.899, 8.424], [8.501, 6.82, 9.564], [7.1, 5.345, 5.89], [7.702, 2.66, 6.935], [7.386, 6.855, 8.393], [3.098, 0.096, 10.09], [7.171, 6.848, 5.21], [2.506, 5.08, 8.784], [5.555, 7.284, 10.502], [3.361, 1.138, 11.283], [7.201, 2.516, 11.501], [4.045, 9.474, 9.48], [9.875, 5.78, 16.392], [9.984, 9.412, 10.605], [1.708, 10.411, 6.492], [7.702, 8.119, 7.427], [9.097, 1.572, 5.12], [5.571, 2.341, 14.962], [2.824, 5.192, 12.974], [4.488, 10.1, 8.09], [6.295, 1.896, 7.232], [1.631, 6.438, 8.307], [2.074, 2.137, 11.394], [5.653, 8.899, 5.915], [4.717, 10.113, 6.481], [10.487, 3.394, 6.422], [2.675, 5.094, 10.387], [3.698, 5.261, 11.661], [4.286, 6.81, 11.433], [4.676, 5.962, 24.88], [1.328, 4.604, 19.093], [5.108, 6.176, 19.495], [6.115, 9.466, 23.353], [10.332, 6.016, 19.445], [6.493, 7.688, 19.119], [3.614, 9.187, 14.704], [7.884, 0.574, 20.637], [2.416, 7.591, 20.75], [6.394, 9.36, 21.131], [6.342, 2.446, 21.275], [6.324, 6.042, 21.247], [2.234, 5.964, 24.829], [0.864, 2.465, 23.348], [9.927, 9.464, 24.88], [5.0, 0.715, 23.062], [1.028, 6.023, 21.25], [2.955, 1.534, 17.222], [8.933, 9.368, 21.212], [10.249, 7.715, 23.065], [5.321, 9.516, 19.03], [5.001, 7.714, 23.067], [6.219, 9.048, 14.066], [10.25, 4.215, 23.064], [5.324, 10.021, 15.643], [2.234, 2.465, 24.821], [4.61, 2.364, 17.938], [8.78, 4.213, 24.457], [6.118, 2.464, 23.358], [7.526, 4.05, 20.714], [9.927, 5.964, 24.88], [7.737, 7.722, 20.781], [1.708, 0.618, 15.937], [5.0, 4.213, 23.066], [2.276, 0.712, 22.866], [1.147, 7.647, 19.202], [0.865, 5.965, 23.354], [2.234, 9.468, 24.827], [3.528, 4.212, 24.454], [7.485, 2.467, 24.836], [7.528, 4.21, 22.873], [6.337, 4.459, 19.136], [2.258, 4.137, 20.797], [8.474, 8.858, 17.484], [7.528, 0.72, 22.873], [1.055, 2.488, 21.255], [7.527, 7.714, 22.872], [4.675, 9.464, 24.877], [3.528, 0.713, 24.452], [8.682, 2.49, 20.183], [6.114, 5.963, 23.356], [6.547, 0.622, 19.184], [3.529, 7.713, 24.455], [7.485, 9.468, 24.827], [4.189, 5.541, 17.806], [2.278, 4.216, 22.868], [9.086, 10.372, 18.861], [8.779, 7.714, 24.456], [9.928, 2.463, 24.877], [10.249, 0.714, 23.062], [4.133, 10.067, 17.39], [6.569, 9.237, 17.024], [4.676, 2.462, 24.88], [1.424, 9.489, 21.125], [3.508, 2.68, 20.52], [2.369, 0.911, 20.689], [7.485, 5.965, 24.829], [6.635, 1.146, 15.262], [4.104, 0.161, 20.167], [2.277, 7.714, 22.871], [0.865, 9.464, 23.352], [8.78, 0.714, 24.456], [0.787, 6.977, 12.642], [4.62, 9.107, 12.987], [8.668, 10.42, 14.026], [7.296, 5.938, 14.433], [0.306, 0.319, 10.681], [1.852, 8.725, 16.793], [4.178, 1.479, 15.283], [10.023, 2.15, 17.97], [8.823, 5.702, 20.695], [2.536, 0.355, 14.252], [3.55, 5.78, 20.738], [2.318, 5.019, 17.445], [9.582, 9.709, 16.19], [1.714, 0.93, 18.784], [9.691, 8.883, 12.068], [5.911, 3.78, 15.599], [2.088, 3.262, 16.689], [10.358, 9.222, 19.895], [0.986, 6.154, 16.376], [5.146, 1.954, 19.769], [1.229, 3.541, 14.406], [3.956, 7.99, 19.534], [5.379, 4.008, 17.458], [0.717, 1.048, 13.285]]}, "structure_after_r2SCAN": {"cell_angstrom": [10.5, 10.5, 30.0], "elements": "Si O O O O O O O O O Si O Si O O Si Si Si O O O O Si O O O O O Si O O Si O O O Si Si O O O O O O O O Si O Si O O Si Si Si O Si Si Si Si O O Si O O Si O O O Si O O Si O O O Hf Hf Hf O O Hf Hf O O O O Hf O O O Hf O O Hf O O O Hf O O Hf Hf Hf O Hf O O O O Hf O Hf O O O Hf Hf O O O O Hf O Hf O Hf O O O O Hf O O O O O O O Hf O O O O Hf Hf Ba Mg Ba Ba O Ba O Ba O Mg O Mg O O O O O Mg O Mg Ba O Mg O", "tags": "101111111000101100001001001001001111110001001000101111111000110011000111211211111111222211121212121221211221222221112122212122121222112111211222111111111111111111111111", "positions_angstrom": [[5.522, 2.894, 11.838], [1.604, 3.578, 8.53], [8.779, 1.846, 9.442], [9.47, 4.813, 15.029], [5.464, 2.499, 13.37], [8.567, 9.714, 9.731], [9.74, 2.541, 11.701], [4.952, 4.424, 11.72], [5.207, 8.946, 10.511], [5.848, 6.997, 8.892], [1.526, 3.075, 6.996], [8.261, 9.441, 5.265], [8.49, 2.848, 10.67], [1.726, 1.472, 6.931], [6.735, 6.603, 11.336], [8.228, 5.928, 10.934], [8.939, 3.014, 5.911], [4.393, 4.19, 6.938], [9.164, 0.213, 7.388], [5.529, 4.785, 5.88], [4.537, 2.001, 10.936], [5.599, 0.946, 6.094], [9.341, 0.075, 5.771], [0.429, 8.265, 9.814], [7.541, 5.536, 7.45], [2.897, 3.779, 6.333], [3.441, 0.174, 12.565], [0.413, 10.182, 5.509], [8.28, 0.438, 8.709], [8.595, 6.972, 16.224], [4.138, 5.215, 8.171], [7.196, 8.347, 5.898], [9.013, 5.944, 12.298], [9.374, 5.001, 17.771], [3.107, 8.164, 9.28], [0.458, 1.414, 11.772], [1.589, 8.058, 8.708], [8.915, 7.69, 19.082], [1.435, 9.415, 7.749], [3.192, 10.084, 5.861], [8.231, 4.339, 5.208], [8.329, 4.414, 10.3], [5.116, 2.912, 7.634], [6.744, 0.899, 8.424], [8.484, 6.812, 9.574], [7.1, 5.345, 5.89], [7.702, 2.66, 6.935], [7.386, 6.855, 8.393], [3.052, 0.123, 10.046], [7.171, 6.848, 5.21], [2.501, 5.083, 8.791], [5.522, 7.302, 10.497], [3.234, 1.121, 11.292], [7.052, 2.562, 11.395], [4.01, 9.486, 9.478], [9.682, 5.743, 16.35], [9.93, 9.323, 10.606], [1.708, 10.411, 6.492], [7.702, 8.119, 7.427], [9.097, 1.572, 5.12], [5.427, 2.277, 14.989], [2.64, 5.349, 12.99], [4.488, 10.1, 8.09], [6.295, 1.896, 7.232], [1.637, 6.429, 8.284], [1.924, 2.091, 11.43], [5.653, 8.899, 5.915], [4.717, 10.113, 6.481], [10.487, 3.394, 6.422], [2.685, 5.081, 10.38], [3.579, 5.35, 11.717], [4.246, 6.865, 11.449], [4.439, 5.934, 24.876], [1.101, 4.575, 19.08], [4.873, 6.16, 19.508], [5.878, 9.438, 23.349], [10.103, 5.993, 19.435], [6.256, 7.659, 19.124], [3.385, 9.108, 14.713], [7.638, 0.583, 20.663], [2.176, 7.561, 20.756], [6.148, 9.332, 21.121], [6.125, 2.397, 21.262], [6.092, 6.014, 21.24], [1.998, 5.936, 24.825], [0.628, 2.437, 23.344], [9.69, 9.436, 24.876], [4.763, 0.687, 23.058], [0.781, 5.997, 21.234], [2.777, 1.533, 17.22], [8.687, 9.365, 21.16], [10.012, 7.687, 23.061], [5.116, 9.489, 19.058], [4.764, 7.686, 23.063], [6.015, 8.991, 14.06], [10.014, 4.187, 23.06], [5.136, 9.959, 15.65], [1.998, 2.437, 24.817], [4.447, 2.33, 17.908], [8.544, 4.185, 24.453], [5.881, 2.436, 23.354], [7.284, 4.033, 20.728], [9.69, 5.936, 24.876], [7.501, 7.699, 20.773], [1.526, 0.664, 15.903], [4.763, 4.185, 23.062], [2.039, 0.684, 22.862], [0.923, 7.606, 19.194], [0.629, 5.937, 23.35], [1.998, 9.44, 24.823], [3.291, 4.184, 24.45], [7.248, 2.439, 24.832], [7.291, 4.182, 22.869], [6.098, 4.436, 19.146], [2.026, 4.11, 20.795], [8.306, 8.834, 17.426], [7.291, 0.692, 22.869], [0.832, 2.455, 21.226], [7.29, 7.686, 22.868], [4.438, 9.436, 24.873], [3.292, 0.685, 24.448], [8.464, 2.475, 20.214], [5.878, 5.935, 23.352], [6.348, 0.589, 19.179], [3.292, 7.685, 24.451], [7.248, 9.44, 24.823], [3.968, 5.54, 17.805], [2.041, 4.188, 22.864], [8.913, 10.34, 18.744], [8.543, 7.686, 24.452], [9.692, 2.435, 24.873], [10.012, 0.686, 23.058], [3.944, 10.048, 17.378], [6.394, 9.185, 17.001], [4.439, 2.434, 24.876], [1.19, 9.472, 21.103], [3.29, 2.674, 20.5], [2.16, 0.888, 20.695], [7.248, 5.937, 24.825], [6.466, 1.072, 15.34], [3.895, 0.16, 20.156], [2.041, 7.686, 22.867], [0.628, 9.436, 23.348], [8.544, 0.686, 24.452], [0.468, 6.961, 13.389], [4.395, 8.986, 13.007], [8.412, 10.346, 13.938], [7.082, 5.838, 14.384], [0.233, 0.246, 10.686], [1.663, 8.782, 16.892], [4.002, 1.459, 15.244], [9.874, 2.217, 18.067], [8.585, 5.673, 20.667], [2.364, 0.28, 14.241], [3.31, 5.757, 20.729], [2.101, 5.042, 17.447], [9.433, 9.511, 16.031], [1.544, 0.907, 18.764], [9.62, 8.794, 12.066], [5.732, 3.729, 15.61], [1.932, 3.279, 16.698], [10.122, 9.204, 19.869], [0.776, 6.209, 16.334], [4.929, 1.936, 19.754], [1.135, 3.387, 14.415], [3.722, 7.986, 19.56], [5.162, 4.005, 17.457], [0.569, 0.932, 13.294]]}, "run_times": ["melt and quench of 2 cells with the learned potential PET-MAD, 64 runs (168 atoms): 2,081 to 5,093 s each on 4 vCPUs (AMD EPYC, Intel Xeon).", "r²SCAN relaxation, 127 runs (168 atoms): 87 to 958 s each on 16 vCPUs (AMD EPYC, Intel Xeon).", "HSE06 single point, 4 runs (168 atoms): 447 to 773 s each on 16 vCPUs (AMD EPYC, Intel Xeon)."]}